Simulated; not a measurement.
{"formula": "SbOF", "space_group": "Pnma", "property": "point defect", "of": {"defect": "Sb vacancy"}, "method": {"name": "r²SCAN+rVV10 supercell at one k-point, searched from several starting structures in PBEsol, corrected for its size, and set against HSE06's band edges", "program": "VASP 6.6.1, with our DFT code for the band edges and the permittivity, and pydefect 0.10.1 for the correction", "known_error": "This sort of defect wasn't checked systematically, but donors' levels deeper than 0.1 eV were 0.4 eV from measured ones on average, and anion vacancies' 0.6 eV; formation energies were 0.5 eV off for Schottky and Frenkel pairs, nearly all in halides, and a like calculation of neutral oxygen vacancies was 0.8 eV off."}, "notes": ["Charges from +3 to −3 were calculated, in a supercell of 48 atoms whose images lie 9.8 Å apart. There, at one mean-value k-point, away from Γ, VASP relaxed 32 defect structures with PBEsol, and then, with r²SCAN+rVV10, the best at each charge that the defect held. A relaxation stops, often at its first step in the second functional, once it is predicted to gain under 4 meV more in the first or 8 meV in the second, and that gain is counted. One that runs out of steps may have up to 50 meV left. The size correction (after Kumagai and Oba) uses a static permittivity of 7 to 44 by axis.", "Only the nearest neighbours are listed, so longer bonds may be left out.", "The remaining notes are on the crystal's structure and ground state.", "The gap in r²SCAN+rVV10 is typically 20 to 30% too narrow, by our tests."], "caution": "Some of these results are doubtful; see the notes after them.", "values": {"stable_charges": null, "transition_levels": null, "formation_energy_with_fermi_level_at_valence_band_top_eV": null, "formation_energy_with_fermi_level_in_mid_gap_eV": null}, "structure": {"cell": {"a": 8.861, "b": 4.074, "c": 5.36}, "sites": [["Sb", "4c", 0.0718, 0.25, 0.2188], ["O", "4c", 0.4426, 0.25, 0.5891], ["F", "4c", 0.2666, 0.25, 0.0428]], "relaxed_in": "r²SCAN+rVV10", "starting_structure": "a measured one from the Crystallography Open Database"}, "ground_state": {"method": "r²SCAN+rVV10", "program": "our DFT code", "energy_above_hull_meV_per_atom": 0, "magnetic_order": "none"}, "notes_on_the_results": {"notes": ["The band edges are HSE06's, by our DFT code, 4.2 eV apart. Aligned by the mean electrostatic potential, HSE06's valence-band top lies 0.38 eV below r²SCAN+rVV10's, and its conduction-band bottom 0.31 eV above r²SCAN+rVV10's, whose gap is 3.50 eV with the supercell's settings. These values leave out spin–orbit coupling, which narrows the ground state's gap by 0.03 eV. Unless it is said below, a deep level stays put while those edges move, so its depth changes by that edge's shift.", "The defect's levels aren't settled, since at a charge of −1 the whole cell rearranged. Started from the same rearrangement, the perfect supercell gains nothing that matters in PBEsol, so the rearrangement is the defect's own, and reaches too far for this cell.", "The study goes on without counting those runs of the defect, so none of the numbers below is settled. As the Fermi level rises through the gap, the defect's charge goes from +3 to +2, then +1, then −2, then −3. (+3/+2) lies 0.47 eV above the valence-band top and 3.72 eV below the conduction-band bottom. (+2/+1) lies 0.60 eV above the valence-band top and 3.58 eV below the conduction-band bottom. (+1/−2) isn't settled: it comes out 0.85 eV above the valence-band top and 3.33 eV below the conduction-band bottom, but would move towards the trapped hole's level by as much as that one is too deep, divided by its change of charge. The crossing (+1/−3) doesn't depend on that, and lies 0.98 eV above the valence-band top. (−2/−3) lies 1.36 eV above the valence-band top and 2.82 eV below the conduction-band bottom: its hole traps itself on and around one Sb (one with 2 F and 3 O neighbours). That comes from the closed shell's own orbital, counted from the band edge, which avoids the self-interaction that spreads such a carrier. This level moves with that edge, so HSE06's shift is no part of its depth. In our tests a carrier that spreads this far over its neighbours came out 0.2 to 0.3 eV too deep in a cell of the usual size.", "At a charge of −3, its nearest F (at first 1.97 Å away) moves about 0.55 Å outwards, and its 3 nearest O (at first 2.01 to 2.16 Å away) move by up to 0.4 Å outwards. At a charge of +1, one F atom nearby moves 1.8 Å away from the site, and then has 1 Sb at 1.88 Å, and two O have formed a bond of 1.50 Å. At a charge of +2, with one unpaired electron and 95% of the atoms' spin on two O, one F atom nearby moves 2.3 Å away from the site, and then has 1 Sb at 1.88 Å, and two O have formed a bond of 1.31 Å. At a charge of +3, one F atom nearby moves 2.3 Å away from the site, and then has 1 Sb at 1.87 Å, and two O have formed a bond of 1.45 Å. At a charge of −2 the defect has the trapped hole. 39% of its orbital is on one Sb, with 30% in all on two F and 16% in all on two O nearby. The Sb's 3 bonds to O, of 2.05 to 2.18 Å, shorten by between 0.07 and 0.12 Å, and its 2 bonds to F, of 2.09 to 2.14 Å, shorten by between 0.11 and 0.14 Å.", "Formation energy, not settled: 2.34 eV with the Fermi level in mid-gap (3.63 eV at the valence-band top and −3.94 eV at the conduction-band bottom), under the conditions of growth that favour the defect most, with a chemical potential, counted from the element at 0 K, of −0.62 eV for Sb, in equilibrium with solid Sb₃O₂F₅ from the Materials Project and solid SbO₂ from the Materials Project. Under the conditions that favour it least, it costs 0.62 eV more. Where the energy is below zero, the defect would form until it had moved the Fermi level.", "At a charge of −2 the defect can capture an electron from the conduction-band bottom, which frees 2.82 eV. Its luminescence isn't settled, since its levels aren't, so these numbers are only for information. The atoms then move, by 4.0 amu^½ Å in mass-weighted distance, and give 1.72 eV to phonons, so the emission peaks at 1.10 eV. Of that relaxation, 0.85 eV is the correction for the cell's size, mostly for the ions' polarisation beyond it. The motion and its forces are only those within the cell. By the forces that set off that motion, the phonons' mean energy is 57 meV, and so the Huang–Rhys factor is 30. That makes the band 0.74 eV wide at half its height in the cold, and 0.82 eV at 300 K. The two states' parabolas cross 0.18 eV up, which is the classical barrier to capture without light. Any error in HSE06's gap passes into these energies.", "At a charge of +2, +1 and −1 at least one starting structure didn't settle, or rearranged the whole cell, and is left out. At a charge of −1 or above, the vacancy's holes can bond the anions around it in many ways. So further starting structures brought those anions together, or moved one towards the empty site. The most promising new structures, if any, were also relaxed in r²SCAN+rVV10, and count where it finds them clearly lower. A still lower one isn't ruled out.", "These further numbers aren't settled. Another state at a charge of −1 isn't counted, since the whole cell rearranged. If it is counted, then by r²SCAN+rVV10's own states, at +3, +2, +1, 0, −1, −2 and −3, without the trapped one, (+3/−1) lies 0.40 eV above the valence-band top, and (−1/−3) lies 1.70 eV above the valence-band top."]}, "run_times": {"this_property": ["Our DFT code, r²SCAN single point, 2 runs (12 atoms): 7 s (48 k-points) and 9 s (180 k-points) on 4 vCPUs (AMD EPYC).", "Our DFT code, r²SCAN single point with band energies, 4 runs (12 atoms): from 9 s (48 k-points, bands at 6 k-points) to 19 s (48 k-points, bands at 84 k-points) on 4 vCPUs (AMD EPYC), summing to 52 s.", "Our DFT code, HSE06 single point with band energies (12 atoms, 32 k-points, bands at 3 k-points): 36 s on 16 vCPUs (AMD EPYC).", "Our DFT code, r²SCAN DFPT Γ-point phonons, permittivity and Born charges with their ground state (12 atoms, 48 k-points, further k-points of its own for the field's response): 24 s on 16 vCPUs (AMD EPYC).", "pydefect, finite-size charge corrections, 47 runs: 2 to 4 s each on 4 vCPUs, summing to 1.7 min.", "Its runs, timed or not, include those on the perfect crystal, and any on an element, but not those behind its hull of competing phases."]}}